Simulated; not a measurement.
{"formula": "CaCo5As3", "space_group": "Cmcm", "property": "altermagnetism and spin splitting", "method": {"name": "r²SCAN", "program": "dft", "known_error": "Its classing of a given order agreed with a second analysis for all 137 antiferromagnets in our tests, so it is as sure as the calculated order and structure."}, "notes": ["The remaining notes are on the crystal's structure and ground state.", "r²SCAN puts the magnetic metals Cr, Fe and Co too low in energy beside many of their compounds, so one that has been made can seem unstable, most of all where that element is among its competing phases.", "r²SCAN can give a metal moments that are too large, or that the real one lacks, and can choose the wrong order."], "structure": {"cell": {"a": 3.71, "b": 12.006, "c": 11.568}, "sites": [["Ca", "4c", 0, 0.1624, 0.25], ["Co", "4a", 0, 0, 0], ["Co", "8f", 0, 0.193, 0.5643], ["Co", "8f", 0, 0.4521, 0.1487], ["As", "4c", 0, 0.8797, 0.25], ["As", "8f", 0, 0.3795, 0.5433]], "relaxed_in": "r²SCAN", "starting_structure": "a calculated one from the Alexandria database"}, "values": {"is_altermagnet": false, "largest_spin_moment_within_a_sphere_μB": 1.31, "best_other_order_less_best_altermagnet_meV_per_magnetic_atom": -86}, "ground_state": {"method": "r²SCAN", "program": "dft", "energy_above_hull_meV_per_atom": 69, "magnetic_order": "antiferromagnetic"}, "notes_on_the_results": {"notes": ["In the calculated order, spins are parallel out to 2.74 Å, and opposed in all of the Co3–Co3 pairs at 3.63 Å and in none of the Co2–Co2 pairs at 3.71 Å. That leaves out the Co atoms with smaller moments. An element's sites are numbered as they come in the structure. The real crystal's pattern can be another.", "It isn't an altermagnet, since a translation takes one spin's atoms to the other's, which makes the two spins' bands the same at every k-point. Of the orders that were searched, the best altermagnet lies 86 meV per magnetic atom higher. That compares the best order of each sort on the structure and k-points of the search's rougher runs, and so leaves out what each gains by relaxing."]}}